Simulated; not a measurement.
{"formula": "RbTaSBr4", "space_group": "C2", "property": "refractive index and optical absorption", "method": {"name": "r²SCAN+rVV10 by independent particles, moved to HSE06's gap, without excitons, local fields, phonons or spin–orbit coupling", "program": "dft", "known_error": "In our tests on 54 crystals with direct gaps over 1.2 eV, it missed the refractive index measured below the gap by 3% on average, while Abbe numbers were about a quarter too high, and absorption near the edge was often only half the measured."}, "notes": ["The onsets share the error of HSE06's gap. We have no test on such crystals, and in our tests on other compounds of early transition metals HSE06 was usually wider than the measured gap, mostly an edge of absorption, by 0.4 to 1.0 eV.", "Coordinates of k are in the reciprocal axes of the conventional cell.", "The remaining notes are on the crystal's structure and ground state.", "The gap of a halide in r²SCAN+rVV10 is typically 25 to 35% too narrow, by our tests."], "caution": "Some of these results are doubtful; see the notes after them.", "structure": {"cell": {"a": 12.012, "b": 5.156, "c": 7.323, "beta": 109.76}, "sites": [["Rb", "2a", 0, 0, 0], ["Ta", "2b", 0, 0.4178, 0.5], ["S", "2b", 0, 0.9983, 0.5], ["Br", "4c", 0.1487, 0.5061, 0.3335], ["Br", "4c", 0.1608, 0.5075, 0.8228]], "relaxed_in": "r²SCAN+rVV10", "starting_structure": "a calculated one, made by putting other elements into a structure from the Materials Project or the Crystallography Open Database and relaxing it with the learned potential PET-OMat"}, "values": {"refractive_index_at_long_wavelengths": 2.12, "electronic_permittivity": 4.5, "refractive_index_at_589_nm": 2.24, "refractive_index_at_589_nm_by_polarisation": {"at 50° from a": 2.18, "at 30° from c": 2.22, "along b": 2.33}, "birefringence_at_long_wavelengths": 0.126, "birefringence_at_589_nm": 0.151, "abbe_number": 11, "onset_of_direct_absorption_at_1_per_μm_eV": 3.21, "onset_above_band_gap_eV": 0.28, "onset_of_direct_absorption_at_10_per_μm_eV": 3.75, "direct_absorption_at_589_nm_per_μm": 0, "efficiency_of_an_ideal_solar_cell_0.5_μm_thick_by_direct_absorption_percent": 2.6}, "ground_state": {"method": "r²SCAN+rVV10", "program": "dft", "energy_above_hull_meV_per_atom": 24, "magnetic_order": "none"}, "notes_on_the_results": {"notes": ["Every transition is moved up by 0.71 eV, which makes the least direct gap 3.10 eV, as in HSE06. The band gap in HSE06 is 2.93 eV, and without phonons nothing is absorbed between the two.", "The transition across r²SCAN+rVV10's least direct gap, at a point near k = (1, 0.39, 0), is weak: its Kane energy 2|p|²/m is 0.02 eV, as a mean over polarisations. The first transition at that point whose mean Kane energy is 1 eV or more lies 0.79 eV higher.", "Some polarisation reaches 1 per μm at 3.15 eV, and at 3.43 eV all of them do, a spread of 0.28 eV. The first polarisation lies nearly perpendicular to the bc plane and the last along b, 90° apart.", "Up to 10 eV, the mean ε₂, smoothed by 0.1 eV, has peaks of 9.2 at 4.4 eV, 3.3 at 6.7 eV and 4.2 at 9.2 eV.", "Sunlight (AM1.5G) offers 2.3 mA/cm² above the band gap of 2.93 eV, of which a film 500 nm thick on a mirror, with no reflection at its front, absorbs 1.1 by direct transitions. With only the radiative loss of a perfect absorber with that gap, a film's efficiency would be 2.6%.", "Spin–orbit coupling, which is left out, narrows the least direct gap by 0.05 eV, and may move the onsets by as much.", "The remaining notes are on the crystal's structure and ground state.", "The crystal's strongest bonds, judged by their lengths, formed layers before its relaxation, and now form a three-dimensional network."]}, "run_times": {"this_property": ["HSE06 single point with band energies (7 atoms, 48 k-points, bands at 5 k-points): 16 s on 16 vCPUs (AMD EPYC).", "r²SCAN+rVV10 single point with independent-particle optics (7 atoms, 100 k-points, 71 bands, k·p interpolation between the k-points): 46 s on 4 vCPUs (AMD EPYC).", "r²SCAN+rVV10 single point with independent-particle optics (7 atoms, 100 k-points, 1 k-point for the optics, 19 empty bands): 42 s on 4 vCPUs (Intel Xeon).", "Together these used 10 vCPU-minutes."]}}